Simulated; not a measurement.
{"formula": "Ag2SnTe3", "space_group": "Imm2", "property": "surface energy and work function", "of": {"face": "(0 1 0)", "termination": "AgTe, with SnTe at 2.28 Å beneath it as cut"}, "method": {"name": "r²SCAN+rVV10 on a slab", "program": "dft", "known_error": "In our r²SCAN tests, work functions were 0.2 eV too low on average and up to 0.7 (37 faces of 16 crystals), and five elements' mean surface energies within 21% of measurement; compounds' are untested."}, "notes": ["The surface stress is rough: in our test on one face of a metal, it went from 0.8 to 1.9 N/m with the mesh and the thickness.", "The cut breaks 6.8 Ag–Te (2.77 Å) bonds per nm², for the two new faces together.", "The slab is bare and stoichiometric. A learned potential (PET-OMat) chose its cut and starting positions, from which r²SCAN+rVV10 relaxed it. A reconstruction may have been missed, and no other thickness was tried.", "The values leave out spin–orbit coupling.", "The remaining notes are on the crystal's structure and ground state.", "r²SCAN+rVV10 puts Cu's and Ag's filled d levels too high, so such a compound's gap is typically 0.6 to 1.1 eV too narrow, and can close."], "caution": "Some of these results are doubtful; see the notes after them.", "structure": {"cell": {"a": 4.559, "b": 13.509, "c": 6.414}, "sites": [["Ag", "4d", 0, 0.3336, 0], ["Sn", "2a", 0, 0, 0.0315], ["Te", "2b", 0, 0.5, 0.2583], ["Te", "4d", 0, 0.1709, 0.2625]], "relaxed_in": "r²SCAN+rVV10", "starting_structure": "a calculated one, made by putting other elements into a structure from the Materials Project or the Crystallography Open Database and relaxing it with the learned potential PET-OMat", "slab": {"atoms": 12, "thickness_A": 13.5, "surface_cell": {"a": 4.56, "b": 6.41, "gamma": 90.0}}}, "values": {"surface_energy_J_per_m2": 0.32, "work_function_eV": 4.82, "tensile_surface_stress_averaged_over_directions_N_per_m": 0.0, "outer_atoms_move_out_from_slab_middle_A": {"Ag": -0.63, "Te": 0.12}}, "ground_state": {"method": "r²SCAN+rVV10", "program": "dft", "energy_above_hull_meV_per_atom": 41, "magnetic_order": "none"}, "notes_on_the_results": {"notes": ["The atoms of so soft a crystal can stay where the learned potential left them, with forces under the limit, so the outer atoms' moves are unsure."]}, "run_times": {"this_property": ["The learned potential PET-OMat, first guess at the structure, which DFT may not use (6 atoms): 6 s on 4 vCPUs (AMD EPYC).", "The learned potential PET-OMat, screening and relaxations of candidate slabs, 3 runs (at most 112 atoms): from 32 s (1 face) to 3.3 min (14 faces) on 16 vCPUs, summing to 4.8 min.", "r²SCAN+rVV10 relaxation in a fixed cell (12 atoms, 48 k-points, cell with vacuum, 6 steps): 68 s on 4 vCPUs (AMD EPYC 9R45).", "r²SCAN+rVV10 relaxation in a fixed cell (24 atoms, 25 k-points, cell with vacuum, 6 steps): 51 s on 16 vCPUs (AMD EPYC).", "r²SCAN+rVV10 single point, 3 runs: from 40 s (12 atoms, 108 k-points, cell with vacuum) to 2.6 min (6 atoms, 1,080 k-points) on 4 vCPUs, summing to 4.1 min.", "r²SCAN+rVV10 single point, 2 runs: 41 s (12 atoms, 504 k-points) and 3.0 min (24 atoms, 49 k-points, cell with vacuum) on 16 vCPUs.", "r²SCAN+rVV10 relaxation in a fixed cell (36 atoms, 20 k-points, cell with vacuum, 6 steps): 2.2 min on 16 vCPUs (AMD EPYC).", "r²SCAN+rVV10 single point (36 atoms, 42 k-points, cell with vacuum): 2.4 min on 16 vCPUs (AMD EPYC).", "Together these used 4.0 vCPU-hours.", "These runs were for 3 cuts of its faces together."]}}